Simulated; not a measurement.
{"material": "HfGa₃ on AlSb(110)", "family": "metallic compounds on III–V and II–VI semiconductors", "design": {"semiconductor": "AlSb", "face": "(110)", "contact": "HfGa3"}, "name": "HfGa₃ on AlSb(110)", "semiconductor": "AlSb", "semiconductor_face": "(110)", "contact": "HfGa3", "contact_structure": "relaxed from COD 1522705", "contact_space_group": "I4/mmm", "spin": "none, so any magnetic order is left out", "terminating_element": null, "segregated_element": null, "method": "Periodic cells of alternating semiconductor and contact, each with two interfaces and its own orientation of the contact, which takes the strain. The learned potential PET-MAD chose each cell's endings and arrangement. Our DFT code then relaxed all but the semiconductor's middle in r²SCAN (PAW, 480 eV). A barrier joins r²SCAN's Fermi level to the bulk's HSE06 band edges through the electrostatic potential in that middle, with spin–orbit coupling in the valence edge. It and the interface energy are means of the cell's two interfaces. The interface energy is against the bulk semiconductor and the strained contact, whose strain energy is the learned potential's, at the chemical potentials given, which are in the middle of any range that is left free, and against the pure element for any added atoms. That with no reservoir has each cell at the potentials that favour it least, of those that the two crystals allow. A relaxation has settled once its forces are under 0.12 eV/Å and the next step promises under 0.03 eV, or once they are under 0.35 eV/Å and two steps have gained under 0.03 eV.", "check_against_measurements": {"summary": "This method failed its comparison with measurements on such contacts. Against 47 published barriers of cleanly laid contacts on III–V crystals, nearly all pure metals and two on an antimony-covered face, it was 0.30 eV off (root mean square), and 0.19 eV too low on average. The difference between two contacts on one crystal was 0.22 eV off, which is worse than the 0.17 eV of predicting none, though the difference between two semiconductors under one metal did beat that. These compounds, the ordered alloys and interface energies are unchecked. So these values are this method's, and aren't known to be a real contact's.", "properties": {}}, "notes": ["every interface is clean and at 0 K; the search lets the outer 3 to 4 Å of each crystal mix, which for a reactive metal can take up most or all of the contact, as that may be only 11 Å thick", "the search is short and can miss the lowest arrangement, and the barriers have no image lowering or band bending", "the k-mesh is shifted to leave out the zone's centre, so states at a band's very edge aren't sampled; a negative barrier means that the Fermi level lies in the band, and its size is rough", "VASP supplied the band edges' small steps from the k-mesh to the true extrema, and the spin–orbit shift"], "electron_barrier_eV": 1.0, "hole_barrier_eV": 0.57, "hse06_band_gap_eV": 1.57, "interface_energy_J_per_m2": 1.08, "interface_energy_with_no_reservoir_J_per_m2": 1.31, "values_are": "means over the cells", "cells_without_a_result": 0, "barrier_standard_error_eV": 0.08, "barrier_standard_error_is": "from the 0.14 eV by which such a contact's cells usually scatter", "chemical_potentials_against_the_elements_eV": {"Al": -0.27, "Sb": -0.27, "Hf": -0.82, "Ga": -0.28}, "cells": [{"contact_face": "(101)", "contact_strains_percent": [-0.2, -4.7], "area_angstrom2": 108.0, "formula": "Al56Ga66Hf18Sb56", "electron_barrier_eV": 1.06, "hole_barrier_eV": 0.52, "interface_energy_J_per_m2": 1.14, "k_mesh": [4, 2, 1], "largest_force_eV_per_angstrom": 0.05, "relaxation_settled": true, "thickest_mixed_layer_angstrom": 0.0, "contact_atoms": 84, "contact_atoms_over_3.6_angstrom_from_the_semiconductors": 66, "structure_from_the_learned_potential": {"lattice_angstrom": [[4.37, 6.18, 0.0], [-13.11, 6.18, 0.0], [0.02, -2.722, 44.7]], "species": ["Hf", "Hf", "Hf", "Hf", "Hf", "Hf", "Ga", "Ga", "Ga", "Ga", "Ga", "Ga", "Ga", "Ga", "Ga", "Ga", "Ga", "Ga", "Ga", "Ga", "Ga", "Al", "Sb", "Al", "Al", "Sb", "Al", "Sb", "Sb", "Sb", "Sb", "Al", "Al", "Sb", "Sb", "Al", "Al", "Al", "Sb", "Al", "Sb", "Al", "Sb", "Al", "Sb", "Sb", "Sb", "Al", "Al", "Sb", "Al", "Sb", "Al", "Al", "Al", "Al", "Al", "Sb", "Sb", "Sb", "Sb", "Al", "Al", "Al", "Al", "Sb", "Sb", "Sb", "Sb", "Al", "Al", "Al", "Al", "Sb", "Sb", "Sb", "Sb", "Al", "Al", "Al", "Al", "Sb", "Sb", "Sb", "Sb", "Al", "Al", "Al", "Al", "Sb", "Sb", "Sb", "Sb", "Al", "Al", "Al", "Al", "Sb", "Sb", "Sb", "Sb", "Sb", "Al", "Sb", "Al", "Sb", "Sb", "Al", "Al", "Al", "Sb", "Al", "Sb", "Al", "Sb", "Al", "Sb", "Sb", "Al", "Al", "Sb", "Sb", "Al", "Al", "Sb", "Al", "Sb", "Sb", "Sb", "Al", "Sb", "Al", "Al", "Ga", "Ga", "Ga", "Ga", "Ga", "Ga", "Ga", "Ga", "Ga", "Ga", "Ga", "Ga", "Ga", "Ga", "Ga", "Hf", "Hf", "Hf", "Hf", "Hf", "Hf", "Ga", "Ga", "Ga", "Ga", "Ga", "Ga", "Ga", "Ga", "Ga", "Ga", "Ga", "Ga", "Ga", "Ga", "Ga", "Ga", "Ga", "Ga", "Hf", "Hf", "Hf", "Hf", "Hf", "Hf", "Ga", "Ga", "Ga", "Ga", "Ga", "Ga", "Ga", "Ga", "Ga", "Ga", "Ga", "Ga", "Ga", "Ga", "Ga", "Ga", "Ga", "Ga"], "cartesian_positions_angstrom": [[-4.194, 7.352, -18.749], [-6.362, 4.312, -18.742], [0.932, 6.353, -18.683], [-1.316, 3.287, -18.705], [-7.039, 11.476, -18.604], [-9.303, 8.4, -18.588], [0.83, 1.669, -18.057], [-6.852, 6.91, -17.916], [-4.717, 9.869, -17.854], [-4.128, 2.851, -17.954], [3.364, 5.059, -17.84], [-1.951, 5.921, -17.79], [1.238, 3.886, -17.11], [-4.309, 5.231, -16.863], [-8.899, 5.953, -16.779], [-7.09, 9.202, -16.778], [-2.446, 8.37, -16.729], [-2.259, 1.57, -16.502], [-10.594, 7.771, -16.094], [-8.004, 12.041, -16.073], [0.007, 6.073, -16.127], [-2.192, 9.252, -14.36], [-8.701, 4.746, -14.286], [-6.529, 9.359, -14.306], [-2.229, 2.864, -14.307], [-4.321, 4.541, -14.264], [-10.947, 9.257, -14.108], [-0.105, 4.518, -14.012], [-8.772, 10.814, -13.925], [-6.496, 7.739, -12.142], [-2.193, 7.752, -12.115], [-4.335, 6.164, -12.106], [-8.702, 6.225, -12.06], [-2.217, 1.524, -11.989], [-10.908, 7.73, -11.93], [-0.041, 6.184, -11.923], [-0.006, 0.062, -11.836], [-6.518, 9.258, -9.897], [-8.719, 4.656, -9.882], [-2.188, 9.267, -9.889], [-4.382, 4.654, -9.881], [-2.215, 3.097, -9.826], [-0.019, 4.624, -9.773], [2.186, 3.105, -9.769], [-8.716, 10.787, -9.754], [-2.194, 7.744, -7.674], [-6.542, 7.737, -7.679], [-8.722, 6.174, -7.662], [-4.372, 6.178, -7.664], [-2.193, 1.545, -7.648], [-0.017, 6.198, -7.622], [-10.912, 7.711, -7.621], [4.372, 6.193, -7.615], [-6.555, 9.27, -5.463], [-6.555, 3.09, -5.463], [-10.925, 9.27, -5.463], [-2.185, 3.09, -5.463], [-8.74, 4.635, -5.463], [-4.37, 4.635, -5.463], [-8.74, 10.816, -5.463], [0.0, 4.635, -5.463], [-8.74, 6.18, -3.278], [-4.37, 6.18, -3.278], [0.0, 0.0, -3.278], [0.0, 6.18, -3.278], [-6.555, 7.725, -3.278], [-2.185, 7.725, -3.278], [-10.925, 7.725, -3.278], [-2.185, 1.545, -3.278], [-6.555, 9.27, -1.092], [-6.555, 3.09, -1.092], [-10.925, 9.27, -1.092], [-2.185, 3.09, -1.092], [-8.74, 4.635, -1.092], [-4.37, 4.635, -1.092], [-8.74, 10.816, -1.092], [0.0, 4.635, -1.092], [-8.74, 6.18, 1.092], [-4.37, 6.18, 1.092], [0.0, 0.0, 1.092], [0.0, 6.18, 1.092], [-6.555, 7.725, 1.092], [-2.185, 7.725, 1.092], [-10.925, 7.725, 1.092], [-2.185, 1.545, 1.092], [-6.555, 9.27, 3.278], [-6.555, 3.09, 3.278], [2.185, 3.09, 3.278], [-2.185, 3.09, 3.278], [-8.74, 4.635, 3.278], [-4.37, 4.635, 3.278], [-8.74, 10.816, 3.278], [0.0, 4.635, 3.278], [-8.74, 6.18, 5.463], [-4.37, 6.18, 5.463], [0.0, 0.0, 5.463], [0.0, 6.18, 5.463], [-6.555, 7.725, 5.463], [-2.185, 7.725, 5.463], [-10.925, 7.725, 5.463], [-2.185, 1.545, 5.463], [0.0, 4.621, 7.61], [-2.198, 3.107, 7.618], [-8.725, 10.802, 7.634], [-10.914, 9.264, 7.652], [-4.386, 4.642, 7.661], [-8.737, 4.641, 7.675], [-2.199, 9.26, 7.667], [-6.544, 9.254, 7.67], [-0.022, 6.207, 9.744], [-2.18, 1.518, 9.758], [-8.718, 12.357, 9.8], [-10.895, 7.712, 9.839], [-4.394, 6.174, 9.861], [-2.217, 7.736, 9.886], [-8.724, 6.156, 9.895], [-6.559, 7.74, 9.896], [0.02, 4.581, 11.837], [-2.193, 3.097, 11.887], [-10.885, 9.288, 11.996], [-8.716, 10.852, 12.005], [-4.391, 4.596, 12.034], [-2.225, 9.279, 12.1], [-6.544, 9.284, 12.102], [-8.756, 4.675, 12.154], [-0.01, 6.12, 13.967], [-2.212, 1.544, 14.047], [-10.926, 7.851, 14.256], [-2.21, 7.608, 14.217], [-13.07, 6.231, 14.188], [-6.534, 7.67, 14.257], [-4.382, 6.026, 14.296], [-8.791, 6.211, 14.396], [-0.388, 4.779, 16.004], [-8.69, 10.834, 16.117], [-2.454, 3.132, 16.196], [-10.977, 9.193, 16.611], [-4.397, 4.745, 16.566], [-8.703, 5.295, 16.777], [-1.551, 7.524, 16.834], [-6.341, 8.419, 16.825], [3.2, 6.728, 17.142], [-6.725, 10.858, 17.78], [1.126, 5.565, 17.896], [-8.907, 7.748, 17.874], [-6.214, 3.64, 17.87], [-3.896, 6.872, 17.821], [-0.53, 2.812, 17.843], [-3.689, 2.16, 18.577], [-1.597, 5.264, 18.578], [-11.704, 7.273, 18.732], [-6.628, 6.259, 18.698], [-9.537, 10.404, 18.723], [-4.464, 9.382, 18.738], [-2.113, 7.864, 19.657], [0.846, 3.744, 19.747], [-7.226, 8.877, 19.65], [-4.315, 4.725, 19.588], [2.998, 6.822, 19.786], [-9.394, 5.807, 19.641], [-4.8, 7.317, 20.451], [-1.968, 3.283, 20.432], [-9.944, 8.396, 20.516], [-7.08, 4.317, 20.521], [0.193, 6.371, 20.438], [-7.704, 11.441, 20.5], [-2.576, 5.9, 21.419], [0.336, 1.785, 21.444], [-7.664, 6.957, 21.449], [-4.757, 2.822, 21.405], [2.546, 4.895, 21.474], [-5.489, 10.021, 21.442], [-0.301, 4.439, 22.322], [-10.48, 6.496, 22.375], [-5.388, 5.463, 22.337], [1.886, 7.535, 22.314], [-8.304, 9.573, 22.375], [-3.218, 8.55, 22.33], [-0.94, 7.044, 23.224], [-11.136, 9.13, 23.215], [-6.022, 8.093, 23.246], [-3.099, 3.999, 23.226], [-8.924, 12.224, 23.258], [-8.198, 5.021, 23.254], [-3.76, 6.654, 24.2], [-0.847, 2.552, 24.206], [-8.797, 7.65, 24.258], [-5.85, 3.494, 24.122], [1.387, 5.593, 24.154], [-6.53, 10.682, 24.189], [-1.394, 5.129, 25.086], [-11.582, 7.204, 24.922], [-6.501, 6.157, 25.058], [-3.568, 2.035, 24.969], [-9.448, 10.28, 24.974], [-4.27, 9.276, 25.033]]}, "structure_relaxed_in_r2scan": {"lattice_angstrom": [[4.37, 6.18, 0.0], [-13.11, 6.18, 0.0], [-0.004, -2.888, 44.763]], "species": ["Hf", "Hf", "Hf", "Hf", "Hf", "Hf", "Ga", "Ga", "Ga", "Ga", "Ga", "Ga", "Ga", "Ga", "Ga", "Ga", "Ga", "Ga", "Ga", "Ga", "Ga", "Al", "Sb", "Al", "Al", "Sb", "Al", "Sb", "Sb", "Sb", "Sb", "Al", "Al", "Sb", "Sb", "Al", "Al", "Al", "Sb", "Al", "Sb", "Al", "Sb", "Al", "Sb", "Sb", "Sb", "Al", "Al", "Sb", "Al", "Sb", "Al", "Al", "Al", "Al", "Al", "Sb", "Sb", "Sb", "Sb", "Al", "Al", "Al", "Al", "Sb", "Sb", "Sb", "Sb", "Al", "Al", "Al", "Al", "Sb", "Sb", "Sb", "Sb", "Al", "Al", "Al", "Al", "Sb", "Sb", "Sb", "Sb", "Al", "Al", "Al", "Al", "Sb", "Sb", "Sb", "Sb", "Al", "Al", "Al", "Al", "Sb", "Sb", "Sb", "Sb", "Sb", "Al", "Sb", "Al", "Sb", "Sb", "Al", "Al", "Al", "Sb", "Al", "Sb", "Al", "Sb", "Al", "Sb", "Sb", "Al", "Al", "Sb", "Sb", "Al", "Al", "Sb", "Al", "Sb", "Sb", "Sb", "Al", "Sb", "Al", "Al", "Ga", "Ga", "Ga", "Ga", "Ga", "Ga", "Ga", "Ga", "Ga", "Ga", "Ga", "Ga", "Ga", "Ga", "Ga", "Hf", "Hf", "Hf", "Hf", "Hf", "Hf", "Ga", "Ga", "Ga", "Ga", "Ga", "Ga", "Ga", "Ga", "Ga", "Ga", "Ga", "Ga", "Ga", "Ga", "Ga", "Ga", "Ga", "Ga", "Hf", "Hf", "Hf", "Hf", "Hf", "Hf", "Ga", "Ga", "Ga", "Ga", "Ga", "Ga", "Ga", "Ga", "Ga", "Ga", "Ga", "Ga", "Ga", "Ga", "Ga", "Ga", "Ga", "Ga"], "cartesian_positions_angstrom": [[-4.191, 7.431, -18.763], [-6.371, 4.419, -18.745], [0.897, 6.434, -18.659], [-1.314, 3.363, -18.651], [-7.002, 11.599, -18.541], [-9.308, 8.466, -18.549], [0.759, 1.726, -18.047], [-6.825, 7.007, -17.891], [-4.682, 9.967, -17.93], [-4.152, 2.979, -17.94], [3.362, 5.109, -17.96], [-1.969, 5.988, -17.814], [1.359, 3.897, -17.154], [-4.363, 5.365, -16.841], [-8.736, 5.942, -16.711], [-6.93, 9.277, -16.789], [-2.429, 8.462, -16.774], [-2.321, 1.615, -16.518], [-10.676, 7.516, -16.156], [-8.09, 11.798, -16.074], [0.068, 5.956, -16.141], [-2.166, 9.248, -14.36], [-8.696, 4.728, -14.242], [-6.547, 9.387, -14.259], [-2.242, 2.87, -14.32], [-4.328, 4.581, -14.276], [-10.973, 9.066, -14.174], [-0.073, 4.446, -14.018], [-8.864, 10.716, -13.876], [-6.513, 7.737, -12.122], [-2.176, 7.728, -12.119], [-4.344, 6.17, -12.105], [-8.711, 6.207, -12.023], [-2.229, 1.529, -11.989], [-10.934, 7.679, -11.907], [-0.019, 6.147, -11.944], [-0.044, 0.035, -11.836], [-6.525, 9.254, -9.887], [-8.714, 4.633, -9.86], [-2.173, 9.252, -9.895], [-4.381, 4.658, -9.88], [-2.221, 3.092, -9.826], [-0.022, 4.614, -9.775], [2.172, 3.086, -9.771], [-8.733, 10.772, -9.751], [-2.192, 7.739, -7.672], [-6.546, 7.733, -7.67], [-8.723, 6.168, -7.658], [-4.372, 6.175, -7.664], [-2.195, 1.544, -7.646], [-0.015, 6.189, -7.625], [-10.918, 7.703, -7.62], [4.366, 6.183, -7.618], [-6.555, 9.27, -5.463], [-6.555, 3.09, -5.463], [-10.925, 9.27, -5.463], [-2.185, 3.09, -5.463], [-8.74, 4.635, -5.463], [-4.37, 4.635, -5.463], [-8.74, 10.816, -5.463], [0.0, 4.635, -5.463], [-8.74, 6.18, -3.278], [-4.37, 6.18, -3.278], [0.0, 0.0, -3.278], [0.0, 6.18, -3.278], [-6.555, 7.725, -3.278], [-2.185, 7.725, -3.278], [-10.925, 7.725, -3.278], [-2.185, 1.545, -3.278], [-6.555, 9.27, -1.092], [-6.555, 3.09, -1.092], [-10.925, 9.27, -1.092], [-2.185, 3.09, -1.092], [-8.74, 4.635, -1.092], [-4.37, 4.635, -1.092], [-8.74, 10.816, -1.092], [0.0, 4.635, -1.092], [-8.74, 6.18, 1.092], [-4.37, 6.18, 1.092], [0.0, 0.0, 1.092], [0.0, 6.18, 1.092], [-6.555, 7.725, 1.092], [-2.185, 7.725, 1.092], [-10.925, 7.725, 1.092], [-2.185, 1.545, 1.092], [-6.555, 9.27, 3.278], [-6.555, 3.09, 3.278], [2.185, 3.09, 3.278], [-2.185, 3.09, 3.278], [-8.74, 4.635, 3.278], [-4.37, 4.635, 3.278], [-8.74, 10.816, 3.278], [0.0, 4.635, 3.278], [-8.74, 6.18, 5.463], [-4.37, 6.18, 5.463], [0.0, 0.0, 5.463], [0.0, 6.18, 5.463], [-6.555, 7.725, 5.463], [-2.185, 7.725, 5.463], [-10.925, 7.725, 5.463], [-2.185, 1.545, 5.463], [0.019, 4.641, 7.613], [-2.178, 3.12, 7.616], [-8.711, 10.828, 7.638], [-10.896, 9.289, 7.628], [-4.373, 4.654, 7.66], [-8.727, 4.65, 7.667], [-2.184, 9.274, 7.655], [-6.538, 9.27, 7.663], [0.027, 6.237, 9.743], [-2.143, 1.57, 9.774], [-8.682, 12.404, 9.795], [-10.867, 7.762, 9.811], [-4.377, 6.21, 9.848], [-2.182, 7.746, 9.858], [-8.714, 6.186, 9.87], [-6.547, 7.766, 9.889], [0.084, 4.657, 11.853], [-2.147, 3.196, 11.884], [-10.814, 9.36, 11.95], [-8.657, 10.922, 12.003], [-4.375, 4.642, 12.012], [-2.195, 9.306, 12.042], [-6.517, 9.305, 12.1], [-8.72, 4.675, 12.093], [0.066, 6.3, 13.916], [-2.136, 1.719, 14.069], [-10.768, 7.836, 14.125], [-2.206, 7.666, 14.167], [-13.008, 6.356, 14.157], [-6.493, 7.67, 14.264], [-4.333, 6.022, 14.304], [-8.703, 6.135, 14.36], [-0.446, 5.104, 15.982], [-8.757, 11.281, 16.258], [-2.296, 3.156, 16.348], [-10.515, 9.184, 16.378], [-4.371, 4.678, 16.565], [-8.694, 5.196, 16.746], [-1.738, 7.47, 16.836], [-6.355, 8.298, 16.852], [3.088, 7.095, 17.395], [-6.727, 10.779, 17.798], [1.193, 5.528, 17.984], [-8.945, 7.643, 17.886], [-6.265, 3.606, 17.824], [-3.961, 6.782, 17.926], [0.242, 3.073, 17.313], [-3.772, 2.09, 18.56], [-1.638, 5.161, 18.543], [-11.804, 7.19, 18.707], [-6.692, 6.205, 18.743], [-9.543, 10.365, 18.703], [-4.511, 9.332, 18.757], [-2.167, 7.789, 19.682], [0.698, 3.633, 19.755], [-7.3, 8.842, 19.672], [-4.364, 4.671, 19.614], [2.958, 6.797, 19.865], [-9.452, 5.754, 19.675], [-4.934, 7.334, 20.534], [-2.026, 3.197, 20.42], [-10.054, 8.37, 20.535], [-7.096, 4.224, 20.532], [0.116, 6.296, 20.467], [-7.784, 11.415, 20.564], [-2.617, 5.828, 21.421], [0.32, 1.708, 21.482], [-7.726, 6.882, 21.496], [-4.798, 2.744, 21.455], [2.471, 4.812, 21.467], [-5.547, 9.971, 21.511], [-0.351, 4.351, 22.354], [-10.511, 6.442, 22.45], [-5.433, 5.399, 22.358], [1.835, 7.46, 22.346], [-8.355, 9.504, 22.425], [-3.25, 8.488, 22.379], [-0.977, 6.992, 23.245], [-11.196, 9.053, 23.266], [-6.063, 8.027, 23.292], [-3.135, 3.925, 23.234], [-8.988, 12.151, 23.288], [-8.239, 4.966, 23.283], [-3.742, 6.546, 24.214], [-0.857, 2.434, 24.254], [-8.762, 7.559, 24.318], [-5.918, 3.458, 24.186], [1.344, 5.52, 24.216], [-6.592, 10.625, 24.271], [-1.422, 5.04, 25.144], [-11.608, 7.099, 24.982], [-6.521, 6.091, 25.1], [-3.592, 1.956, 25.008], [-9.508, 10.201, 24.983], [-4.314, 9.203, 25.059]]}}, {"contact_face": "(101)", "contact_strains_percent": [-0.2, -4.7], "area_angstrom2": 108.0, "formula": "Al56Ga68Hf18Sb58", "electron_barrier_eV": 0.99, "hole_barrier_eV": 0.58, "interface_energy_J_per_m2": 1.17, "rough_electron_barriers_at_the_semiconductors_upper_and_lower_faces_from_the_field_in_its_middle_eV": [0.93, 1.06], "k_mesh": [4, 2, 1], "largest_force_eV_per_angstrom": 0.081, "relaxation_settled": true, "thickest_mixed_layer_angstrom": 0.4, "contact_atoms": 86, "contact_atoms_over_3.6_angstrom_from_the_semiconductors": 56, "structure_from_the_learned_potential": {"lattice_angstrom": [[4.37, 6.18, 0.0], [-13.11, 6.18, 0.0], [-3.648, 1.171, 45.19]], "species": ["Hf", "Hf", "Hf", "Hf", "Hf", "Hf", "Ga", "Ga", "Ga", "Ga", "Ga", "Ga", "Ga", "Ga", "Ga", "Ga", "Ga", "Sb", "Ga", "Ga", "Ga", "Ga", "Al", "Sb", "Al", "Sb", "Sb", "Al", "Al", "Sb", "Sb", "Al", "Al", "Sb", "Sb", "Al", "Al", "Sb", "Al", "Sb", "Sb", "Sb", "Al", "Sb", "Al", "Al", "Al", "Sb", "Al", "Sb", "Al", "Al", "Sb", "Sb", "Al", "Al", "Al", "Al", "Sb", "Sb", "Sb", "Sb", "Al", "Al", "Al", "Al", "Sb", "Sb", "Sb", "Sb", "Al", "Al", "Al", "Al", "Sb", "Sb", "Sb", "Sb", "Al", "Al", "Al", "Al", "Sb", "Sb", "Sb", "Sb", "Al", "Al", "Al", "Al", "Sb", "Sb", "Sb", "Sb", "Al", "Al", "Al", "Al", "Sb", "Sb", "Sb", "Sb", "Sb", "Al", "Al", "Al", "Sb", "Sb", "Al", "Sb", "Al", "Sb", "Sb", "Al", "Sb", "Al", "Al", "Sb", "Sb", "Al", "Al", "Al", "Sb", "Sb", "Al", "Sb", "Al", "Sb", "Sb", "Sb", "Al", "Al", "Sb", "Al", "Sb", "Ga", "Ga", "Ga", "Ga", "Ga", "Ga", "Ga", "Ga", "Ga", "Ga", "Ga", "Ga", "Ga", "Ga", "Ga", "Hf", "Hf", "Ga", "Ga", "Hf", "Hf", "Hf", "Hf", "Ga", "Ga", "Ga", "Ga", "Ga", "Ga", "Ga", "Ga", "Ga", "Ga", "Ga", "Ga", "Ga", "Ga", "Ga", "Ga", "Ga", "Ga", "Hf", "Hf", "Hf", "Hf", "Hf", "Hf", "Ga", "Ga", "Ga", "Ga", "Ga", "Ga", "Ga", "Ga", "Ga", "Ga", "Ga", "Ga", "Ga", "Ga", "Ga", "Ga", "Ga", "Ga"], "cartesian_positions_angstrom": [[-1.434, 5.089, -18.866], [-5.056, 4.067, -18.82], [-4.342, 9.193, -18.768], [-11.704, 6.999, -18.653], [-8.117, 8.115, -18.616], [2.225, 6.07, -18.664], [-6.57, 10.503, -18.071], [-3.644, 6.584, -18.124], [-7.219, 5.423, -17.973], [-0.824, 2.455, -18.059], [-0.146, 7.594, -17.888], [-10.694, 9.548, -18.003], [-8.794, 10.808, -17.141], [-2.973, 3.525, -17.005], [-2.34, 8.553, -16.809], [-9.294, 5.812, -16.756], [0.328, 5.176, -16.707], [-6.134, 8.077, -16.462], [-5.146, 5.522, -16.331], [-10.634, 7.864, -16.158], [0.034, 0.768, -16.073], [1.94, 7.304, -16.055], [-2.241, 9.207, -14.333], [-8.683, 4.775, -14.248], [-2.217, 2.955, -14.286], [-8.672, 10.879, -14.203], [0.039, 4.458, -14.164], [-6.445, 9.392, -14.136], [-10.792, 9.226, -14.108], [-4.402, 4.522, -14.026], [-2.208, 7.701, -12.096], [-8.709, 6.225, -12.019], [-0.028, 6.15, -12.06], [-2.214, 1.511, -12.024], [-6.534, 7.769, -12.016], [0.018, 0.045, -11.996], [-4.389, 6.191, -11.961], [-10.891, 7.734, -11.922], [-2.18, 9.238, -9.875], [-8.704, 4.641, -9.858], [-0.019, 4.63, -9.85], [-8.729, 10.831, -9.833], [-2.196, 3.069, -9.836], [-4.376, 4.616, -9.812], [-6.535, 9.3, -9.823], [2.188, 3.118, -9.777], [-8.725, 6.176, -7.655], [-2.189, 7.724, -7.663], [-0.011, 6.175, -7.654], [-6.548, 7.735, -7.652], [-4.375, 6.18, -7.639], [-8.737, 12.368, -7.641], [-2.189, 1.537, -7.647], [-10.914, 7.719, -7.63], [-6.555, 9.27, -5.463], [-6.555, 3.09, -5.463], [-10.925, 9.27, -5.463], [-2.185, 3.09, -5.463], [-8.74, 4.635, -5.463], [-4.37, 4.635, -5.463], [-8.74, 10.816, -5.463], [0.0, 4.635, -5.463], [-8.74, 6.18, -3.278], [-4.37, 6.18, -3.278], [0.0, 0.0, -3.278], [0.0, 6.18, -3.278], [-6.555, 7.725, -3.278], [-2.185, 7.725, -3.278], [-10.925, 7.725, -3.278], [-2.185, 1.545, -3.278], [-6.555, 9.27, -1.092], [-6.555, 3.09, -1.092], [-10.925, 9.27, -1.092], [-2.185, 3.09, -1.092], [-8.74, 4.635, -1.092], [-4.37, 4.635, -1.092], [-8.74, 10.816, -1.092], [0.0, 4.635, -1.092], [-8.74, 6.18, 1.092], [-4.37, 6.18, 1.092], [0.0, 0.0, 1.092], [0.0, 6.18, 1.092], [-6.555, 7.725, 1.092], [-2.185, 7.725, 1.092], [-10.925, 7.725, 1.092], [-2.185, 1.545, 1.092], [-6.555, 9.27, 3.278], [-6.555, 3.09, 3.278], [2.185, 3.09, 3.278], [-2.185, 3.09, 3.278], [-8.74, 4.635, 3.278], [-4.37, 4.635, 3.278], [-8.74, 10.816, 3.278], [0.0, 4.635, 3.278], [-8.74, 6.18, 5.463], [-4.37, 6.18, 5.463], [0.0, 0.0, 5.463], [0.0, 6.18, 5.463], [-6.555, 7.725, 5.463], [-2.185, 7.725, 5.463], [-10.925, 7.725, 5.463], [-2.185, 1.545, 5.463], [-4.376, 4.634, 7.63], [-2.183, 3.106, 7.62], [-2.196, 9.282, 7.625], [-6.571, 9.274, 7.638], [-8.749, 10.814, 7.654], [0.014, 4.627, 7.648], [-10.923, 9.242, 7.685], [-8.753, 4.64, 7.679], [-4.397, 6.224, 9.766], [-2.174, 1.546, 9.787], [-2.179, 7.712, 9.789], [0.022, 6.173, 9.826], [-6.599, 7.729, 9.823], [-8.744, 12.35, 9.844], [-8.763, 6.146, 9.904], [-10.925, 7.712, 9.918], [-4.384, 4.644, 11.91], [-2.184, 3.16, 11.892], [-2.209, 9.308, 11.913], [-6.602, 9.274, 11.996], [0.058, 4.613, 12.019], [-8.771, 10.822, 12.057], [-10.898, 9.219, 12.147], [-8.782, 4.613, 12.134], [-4.41, 6.25, 14.014], [-2.123, 7.648, 13.999], [-2.217, 1.697, 14.09], [-6.713, 7.574, 14.074], [-0.045, 0.139, 14.126], [0.08, 6.137, 14.203], [-10.895, 7.685, 14.404], [-8.824, 5.92, 14.539], [-4.398, 4.795, 16.296], [-1.915, 3.598, 16.026], [-6.077, 8.754, 16.28], [-1.954, 9.031, 16.218], [0.284, 5.007, 16.447], [-8.771, 12.083, 16.559], [-8.496, 4.061, 16.433], [-11.401, 8.21, 17.081], [-5.949, 6.603, 17.76], [-1.374, 6.836, 17.431], [-2.122, 1.523, 17.514], [-8.096, 9.767, 17.508], [-0.485, 3.433, 18.318], [-10.404, 10.586, 18.119], [-10.875, 5.659, 18.298], [-8.454, 6.224, 17.553], [-2.901, 4.968, 18.978], [-6.601, 4.065, 18.825], [-4.272, 2.512, 18.399], [-3.532, 7.712, 18.381], [-5.749, 9.173, 19.029], [0.705, 5.978, 19.151], [-0.023, 0.809, 19.147], [-9.492, 8.059, 19.24], [-5.13, 6.406, 20.137], [-1.535, 7.45, 20.135], [-8.801, 5.397, 20.088], [1.368, 3.271, 20.15], [-8.07, 10.485, 20.14], [-2.25, 2.27, 20.156], [-7.364, 7.752, 20.833], [-3.767, 8.978, 20.9], [-11.114, 6.733, 20.944], [-0.956, 4.75, 20.922], [2.757, 5.618, 20.896], [-4.597, 3.779, 20.859], [-6.833, 5.158, 21.815], [-3.183, 6.19, 21.84], [-6.08, 10.302, 21.825], [-0.28, 2.042, 21.871], [-9.721, 9.261, 21.883], [0.464, 7.209, 21.842], [-1.805, 8.691, 22.746], [-2.584, 3.522, 22.736], [-5.409, 7.668, 22.736], [-8.388, 11.763, 22.784], [-9.097, 6.64, 22.749], [1.056, 4.542, 22.755], [-4.853, 4.998, 23.628], [-1.202, 6.036, 23.636], [-4.088, 10.178, 23.65], [-11.381, 8.107, 23.687], [-7.718, 9.124, 23.628], [2.447, 7.043, 23.646], [-7.09, 6.488, 24.546], [-3.416, 7.561, 24.635], [-10.752, 5.449, 24.601], [-0.606, 3.325, 24.646], [-10.05, 10.47, 24.63], [-4.191, 2.302, 24.617], [-6.487, 3.76, 25.415], [-2.901, 4.799, 25.353], [-5.725, 8.955, 25.399], [-13.058, 6.866, 25.39], [-9.404, 7.924, 25.487], [0.772, 5.777, 25.326]]}, "structure_relaxed_in_r2scan": {"lattice_angstrom": [[4.37, 6.18, 0.0], [-13.11, 6.18, 0.0], [-3.605, 1.191, 45.211]], "species": ["Hf", "Hf", "Hf", "Hf", "Hf", "Hf", "Ga", "Ga", "Ga", "Ga", "Ga", "Ga", "Ga", "Ga", "Ga", "Ga", "Ga", "Sb", "Ga", "Ga", "Ga", "Ga", "Al", "Sb", "Al", "Sb", "Sb", "Al", "Al", "Sb", "Sb", "Al", "Al", "Sb", "Sb", "Al", "Al", "Sb", "Al", "Sb", "Sb", "Sb", "Al", "Sb", "Al", "Al", "Al", "Sb", "Al", "Sb", "Al", "Al", "Sb", "Sb", "Al", "Al", "Al", "Al", "Sb", "Sb", "Sb", "Sb", "Al", "Al", "Al", "Al", "Sb", "Sb", "Sb", "Sb", "Al", "Al", "Al", "Al", "Sb", "Sb", "Sb", "Sb", "Al", "Al", "Al", "Al", "Sb", "Sb", "Sb", "Sb", "Al", "Al", "Al", "Al", "Sb", "Sb", "Sb", "Sb", "Al", "Al", "Al", "Al", "Sb", "Sb", "Sb", "Sb", "Sb", "Al", "Al", "Al", "Sb", "Sb", "Al", "Sb", "Al", "Sb", "Sb", "Al", "Sb", "Al", "Al", "Sb", "Sb", "Al", "Al", "Al", "Sb", "Sb", "Al", "Sb", "Al", "Sb", "Sb", "Sb", "Al", "Al", "Sb", "Al", "Sb", "Ga", "Ga", "Ga", "Ga", "Ga", "Ga", "Ga", "Ga", "Ga", "Ga", "Ga", "Ga", "Ga", "Ga", "Ga", "Hf", "Hf", "Ga", "Ga", "Hf", "Hf", "Hf", "Hf", "Ga", "Ga", "Ga", "Ga", "Ga", "Ga", "Ga", "Ga", "Ga", "Ga", "Ga", "Ga", "Ga", "Ga", "Ga", "Ga", "Ga", "Ga", "Hf", "Hf", "Hf", "Hf", "Hf", "Hf", "Ga", "Ga", "Ga", "Ga", "Ga", "Ga", "Ga", "Ga", "Ga", "Ga", "Ga", "Ga", "Ga", "Ga", "Ga", "Ga", "Ga", "Ga"], "cartesian_positions_angstrom": [[-1.403, 5.053, -18.834], [-5.106, 4.011, -18.803], [-4.311, 9.096, -18.752], [-11.699, 6.958, -18.622], [-8.094, 8.073, -18.609], [2.287, 6.072, -18.626], [-6.47, 10.492, -18.066], [-3.61, 6.518, -18.104], [-7.316, 5.392, -18.08], [-0.815, 2.48, -18.046], [-0.168, 7.536, -17.889], [-10.73, 9.544, -17.928], [-8.716, 10.708, -17.234], [-3.046, 3.528, -17.006], [-2.312, 8.526, -16.795], [-9.302, 5.926, -16.704], [0.436, 5.165, -16.706], [-6.122, 8.007, -16.438], [-5.195, 5.424, -16.365], [-10.858, 7.847, -16.113], [-0.075, 0.585, -16.134], [1.903, 7.323, -16.045], [-2.233, 9.198, -14.335], [-8.678, 4.799, -14.263], [-2.226, 2.95, -14.267], [-8.675, 10.883, -14.202], [0.008, 4.488, -14.196], [-6.441, 9.398, -14.166], [-10.814, 9.251, -14.098], [-4.388, 4.538, -14.035], [-2.203, 7.721, -12.079], [-8.696, 6.244, -12.019], [-0.02, 6.163, -12.074], [-2.197, 1.512, -12.002], [-6.525, 7.793, -12.018], [0.034, 0.039, -11.991], [-4.384, 6.21, -11.964], [-10.885, 7.745, -11.915], [-2.176, 9.252, -9.867], [-8.699, 4.654, -9.856], [-0.012, 4.64, -9.858], [-8.721, 10.834, -9.819], [-2.192, 3.083, -9.833], [-4.372, 4.631, -9.815], [-6.526, 9.306, -9.824], [2.195, 3.124, -9.778], [-8.721, 6.182, -7.654], [-2.185, 7.729, -7.658], [-0.008, 6.176, -7.659], [-6.542, 7.74, -7.651], [-4.368, 6.181, -7.64], [-8.734, 12.373, -7.638], [-2.188, 1.543, -7.645], [-10.912, 7.727, -7.627], [-6.555, 9.27, -5.463], [-6.555, 3.09, -5.463], [-10.925, 9.27, -5.463], [-2.185, 3.09, -5.463], [-8.74, 4.635, -5.463], [-4.37, 4.635, -5.463], [-8.74, 10.816, -5.463], [0.0, 4.635, -5.463], [-8.74, 6.18, -3.278], [-4.37, 6.18, -3.278], [0.0, 0.0, -3.278], [0.0, 6.18, -3.278], [-6.555, 7.725, -3.278], [-2.185, 7.725, -3.278], [-10.925, 7.725, -3.278], [-2.185, 1.545, -3.278], [-6.555, 9.27, -1.092], [-6.555, 3.09, -1.092], [-10.925, 9.27, -1.092], [-2.185, 3.09, -1.092], [-8.74, 4.635, -1.092], [-4.37, 4.635, -1.092], [-8.74, 10.816, -1.092], [0.0, 4.635, -1.092], [-8.74, 6.18, 1.092], [-4.37, 6.18, 1.092], [0.0, 0.0, 1.092], [0.0, 6.18, 1.092], [-6.555, 7.725, 1.092], [-2.185, 7.725, 1.092], [-10.925, 7.725, 1.092], [-2.185, 1.545, 1.092], [-6.555, 9.27, 3.278], [-6.555, 3.09, 3.278], [2.185, 3.09, 3.278], [-2.185, 3.09, 3.278], [-8.74, 4.635, 3.278], [-4.37, 4.635, 3.278], [-8.74, 10.816, 3.278], [0.0, 4.635, 3.278], [-8.74, 6.18, 5.463], [-4.37, 6.18, 5.463], [0.0, 0.0, 5.463], [0.0, 6.18, 5.463], [-6.555, 7.725, 5.463], [-2.185, 7.725, 5.463], [-10.925, 7.725, 5.463], [-2.185, 1.545, 5.463], [-4.39, 4.642, 7.64], [-2.197, 3.105, 7.627], [-2.203, 9.278, 7.624], [-6.587, 9.27, 7.643], [-8.763, 10.819, 7.652], [0.001, 4.633, 7.651], [-10.935, 9.247, 7.68], [-8.766, 4.633, 7.664], [-4.424, 6.225, 9.792], [-2.195, 1.56, 9.8], [-2.197, 7.708, 9.777], [0.008, 6.176, 9.837], [-6.631, 7.73, 9.831], [-8.77, 12.351, 9.845], [-8.793, 6.14, 9.882], [-10.95, 7.71, 9.9], [-4.423, 4.662, 11.944], [-2.21, 3.195, 11.903], [-2.237, 9.298, 11.903], [-6.65, 9.273, 12.015], [0.047, 4.619, 12.023], [-8.818, 10.836, 12.05], [-10.924, 9.197, 12.143], [-8.821, 4.6, 12.092], [-4.472, 6.256, 14.08], [-2.151, 7.633, 13.977], [-2.278, 1.764, 14.125], [-6.795, 7.545, 14.071], [-0.11, 0.158, 14.131], [0.046, 6.138, 14.227], [-10.919, 7.679, 14.409], [-8.873, 5.841, 14.518], [-4.53, 5.002, 16.456], [-2.116, 3.595, 16.169], [-6.067, 8.586, 16.307], [-1.823, 9.03, 16.166], [0.22, 4.97, 16.462], [-8.816, 12.087, 16.534], [-8.464, 3.838, 16.273], [-11.498, 8.261, 17.076], [-6.558, 6.797, 18.081], [-1.314, 6.887, 17.404], [-2.108, 1.342, 17.387], [-8.023, 9.87, 17.38], [-0.487, 3.391, 18.31], [-10.304, 10.538, 18.247], [-10.939, 5.686, 18.362], [-8.701, 5.864, 17.508], [-2.848, 4.978, 18.92], [-6.54, 4.067, 18.759], [-4.146, 2.508, 18.394], [-3.536, 7.659, 18.323], [-5.641, 9.269, 18.968], [0.752, 5.96, 19.131], [-0.016, 0.808, 19.114], [-9.41, 8.042, 19.133], [-5.077, 6.429, 20.094], [-1.485, 7.456, 20.104], [-8.727, 5.448, 20.176], [1.404, 3.294, 20.174], [-8.068, 10.493, 20.112], [-2.204, 2.288, 20.137], [-7.302, 7.86, 20.823], [-3.7, 9.002, 20.874], [-11.08, 6.83, 20.944], [-0.909, 4.771, 20.922], [2.748, 5.742, 20.973], [-4.546, 3.863, 20.854], [-6.759, 5.208, 21.858], [-3.105, 6.211, 21.854], [-6.031, 10.317, 21.809], [-0.221, 2.037, 21.879], [-9.664, 9.247, 21.849], [0.507, 7.208, 21.836], [-1.733, 8.711, 22.729], [-2.528, 3.527, 22.748], [-5.336, 7.676, 22.714], [-8.344, 11.742, 22.77], [-9.04, 6.65, 22.745], [1.102, 4.51, 22.793], [-4.805, 5.021, 23.666], [-1.15, 6.048, 23.654], [-4.041, 10.181, 23.672], [-11.341, 8.082, 23.721], [-7.675, 9.117, 23.635], [2.505, 7.032, 23.67], [-7.04, 6.481, 24.576], [-3.347, 7.544, 24.641], [-10.712, 5.407, 24.584], [-0.573, 3.328, 24.701], [-9.982, 10.439, 24.649], [-4.136, 2.29, 24.629], [-6.445, 3.751, 25.452], [-2.808, 4.806, 25.346], [-5.662, 8.904, 25.37], [-13.005, 6.842, 25.379], [-9.333, 7.887, 25.494], [0.843, 5.762, 25.321]]}}, {"contact_face": "(103)", "contact_strains_percent": [2.1, -6.6], "area_angstrom2": 54.0, "formula": "Al24Ga31Hf10Sb26", "electron_barrier_eV": 0.96, "hole_barrier_eV": 0.61, "interface_energy_J_per_m2": 0.92, "rough_electron_barriers_at_the_semiconductors_upper_and_lower_faces_from_the_field_in_its_middle_eV": [0.83, 1.09], "k_mesh": [4, 4, 1], "largest_force_eV_per_angstrom": 0.047, "relaxation_settled": true, "thickest_mixed_layer_angstrom": 0.0, "contact_atoms": 41, "contact_atoms_over_3.6_angstrom_from_the_semiconductors": 22, "structure_from_the_learned_potential": {"lattice_angstrom": [[4.37, 6.18, 0.0], [-4.37, 6.18, 0.0], [-0.66, -2.532, 40.117]], "species": ["Ga", "Ga", "Ga", "Ga", "Hf", "Hf", "Ga", "Ga", "Ga", "Ga", "Sb", "Sb", "Sb", "Sb", "Al", "Al", "Al", "Sb", "Al", "Sb", "Sb", "Sb", "Al", "Al", "Al", "Al", "Sb", "Sb", "Al", "Al", "Sb", "Sb", "Al", "Al", "Sb", "Sb", "Al", "Al", "Sb", "Sb", "Al", "Al", "Sb", "Sb", "Al", "Al", "Sb", "Sb", "Sb", "Al", "Al", "Sb", "Al", "Al", "Sb", "Sb", "Sb", "Al", "Sb", "Al", "Ga", "Ga", "Ga", "Hf", "Hf", "Ga", "Ga", "Ga", "Ga", "Ga", "Ga", "Hf", "Hf", "Ga", "Ga", "Ga", "Ga", "Ga", "Ga", "Hf", "Hf", "Ga", "Ga", "Ga", "Ga", "Ga", "Ga", "Hf", "Hf", "Ga", "Ga"], "cartesian_positions_angstrom": [[0.211, 10.857, -17.533], [2.416, 7.775, -17.456], [0.316, 3.451, -16.877], [-1.864, 6.599, -16.822], [2.36, 5.281, -16.194], [0.194, 8.444, -16.148], [0.187, 0.824, -15.68], [-1.94, 4.133, -15.611], [-2.346, 8.69, -14.858], [2.449, 7.913, -14.552], [0.086, 5.802, -14.523], [0.04, 10.789, -14.193], [-2.292, 7.873, -12.123], [2.297, 7.627, -11.907], [-0.075, 6.404, -11.921], [-4.269, 6.086, -11.882], [2.129, 3.116, -9.872], [-0.016, 4.707, -9.852], [-2.117, 3.091, -9.802], [0.03, 10.711, -9.76], [-2.203, 7.75, -7.673], [2.211, 7.705, -7.641], [-0.013, 6.209, -7.635], [0.017, 12.344, -7.637], [-2.185, 9.27, -5.463], [-2.185, 3.09, -5.463], [0.0, 10.816, -5.463], [0.0, 4.635, -5.463], [0.0, 0.0, -3.278], [0.0, 6.18, -3.278], [-2.185, 7.725, -3.278], [2.185, 7.725, -3.278], [-2.185, 9.27, -1.092], [-2.185, 3.09, -1.092], [0.0, 10.816, -1.092], [0.0, 4.635, -1.092], [0.0, 0.0, 1.092], [0.0, 6.18, 1.092], [-2.185, 7.725, 1.092], [2.185, 7.725, 1.092], [2.185, 3.09, 3.278], [-2.185, 3.09, 3.278], [0.0, 10.816, 3.278], [0.0, 4.635, 3.278], [0.0, 0.0, 5.463], [0.0, 6.18, 5.463], [-2.185, 7.725, 5.463], [2.185, 7.725, 5.463], [0.007, 10.743, 7.607], [2.144, 3.11, 7.626], [-2.156, 3.079, 7.652], [-0.019, 4.669, 7.665], [0.027, 12.304, 9.729], [-0.03, 6.289, 9.794], [-2.237, 7.77, 9.814], [2.227, 7.688, 9.831], [-0.007, 4.914, 12.073], [1.113, 2.511, 12.138], [0.098, 11.201, 12.22], [2.746, 8.28, 12.398], [-1.549, 7.074, 13.338], [0.25, 8.754, 13.49], [2.208, 5.568, 13.635], [-2.091, 4.345, 14.173], [0.15, 1.033, 14.279], [2.168, 3.103, 14.857], [-0.009, 5.969, 15.151], [2.199, 7.928, 15.31], [0.153, 11.053, 15.654], [-0.057, 3.525, 16.03], [-2.222, 6.742, 16.14], [-0.039, 8.515, 16.627], [2.157, 5.43, 16.624], [-2.229, 4.154, 17.276], [-0.115, 1.085, 17.279], [-0.028, 6.073, 17.978], [-2.309, 9.098, 17.82], [2.045, 7.9, 18.462], [-0.134, 10.953, 18.485], [-2.357, 6.603, 19.079], [-0.177, 3.516, 19.061], [-0.207, 8.453, 19.653], [1.993, 5.33, 19.671], [-2.392, 4.126, 20.338], [-0.234, 1.02, 20.295], [-0.258, 5.956, 20.891], [1.903, 2.87, 20.862], [-0.314, 10.867, 21.471], [1.885, 7.79, 21.514], [-2.503, 6.505, 22.064], [-0.329, 3.425, 22.059]]}, "structure_relaxed_in_r2scan": {"lattice_angstrom": [[4.37, 6.18, 0.0], [-4.37, 6.18, 0.0], [-0.624, -2.434, 40.11]], "species": ["Ga", "Ga", "Ga", "Ga", "Hf", "Hf", "Ga", "Ga", "Ga", "Ga", "Sb", "Sb", "Sb", "Sb", "Al", "Al", "Al", "Sb", "Al", "Sb", "Sb", "Sb", "Al", "Al", "Al", "Al", "Sb", "Sb", "Al", "Al", "Sb", "Sb", "Al", "Al", "Sb", "Sb", "Al", "Al", "Sb", "Sb", "Al", "Al", "Sb", "Sb", "Al", "Al", "Sb", "Sb", "Sb", "Al", "Al", "Sb", "Al", "Al", "Sb", "Sb", "Sb", "Al", "Sb", "Al", "Ga", "Ga", "Ga", "Hf", "Hf", "Ga", "Ga", "Ga", "Ga", "Ga", "Ga", "Hf", "Hf", "Ga", "Ga", "Ga", "Ga", "Ga", "Ga", "Hf", "Hf", "Ga", "Ga", "Ga", "Ga", "Ga", "Ga", "Hf", "Hf", "Ga", "Ga"], "cartesian_positions_angstrom": [[0.234, 10.884, -17.362], [2.323, 7.705, -17.445], [0.264, 3.422, -16.891], [-1.947, 6.568, -16.796], [2.313, 5.209, -16.149], [0.113, 8.388, -16.125], [0.083, 0.842, -15.644], [-1.954, 4.102, -15.566], [-2.435, 8.627, -14.863], [2.324, 7.884, -14.544], [0.061, 5.721, -14.468], [0.031, 10.785, -14.177], [-2.24, 7.887, -12.113], [2.3, 7.633, -11.905], [-0.046, 6.372, -11.894], [-4.241, 6.133, -11.881], [2.158, 3.128, -9.862], [-0.001, 4.693, -9.816], [-2.114, 3.1, -9.805], [0.043, 10.743, -9.762], [-2.189, 7.754, -7.668], [2.212, 7.715, -7.642], [-0.002, 6.208, -7.633], [0.026, 12.354, -7.636], [-2.185, 9.27, -5.463], [-2.185, 3.09, -5.463], [0.0, 10.816, -5.463], [0.0, 4.635, -5.463], [0.0, 0.0, -3.278], [0.0, 6.18, -3.278], [-2.185, 7.725, -3.278], [2.185, 7.725, -3.278], [-2.185, 9.27, -1.092], [-2.185, 3.09, -1.092], [0.0, 10.816, -1.092], [0.0, 4.635, -1.092], [0.0, 0.0, 1.092], [0.0, 6.18, 1.092], [-2.185, 7.725, 1.092], [2.185, 7.725, 1.092], [2.185, 3.09, 3.278], [-2.185, 3.09, 3.278], [0.0, 10.816, 3.278], [0.0, 4.635, 3.278], [0.0, 0.0, 5.463], [0.0, 6.18, 5.463], [-2.185, 7.725, 5.463], [2.185, 7.725, 5.463], [0.001, 10.733, 7.592], [2.147, 3.091, 7.623], [-2.148, 3.08, 7.657], [-0.004, 4.663, 7.652], [0.005, 12.291, 9.716], [0.024, 6.25, 9.807], [-2.211, 7.711, 9.776], [2.239, 7.723, 9.856], [0.094, 4.864, 12.076], [1.081, 2.43, 12.054], [0.106, 11.198, 12.219], [2.715, 8.263, 12.465], [-1.529, 7.14, 13.406], [0.274, 8.783, 13.469], [2.207, 5.684, 13.592], [-2.056, 4.428, 14.153], [0.177, 1.057, 14.288], [2.139, 3.153, 14.869], [0.021, 5.993, 15.147], [2.208, 8.003, 15.269], [0.046, 10.992, 15.442], [-0.072, 3.56, 16.071], [-2.226, 6.794, 16.155], [-0.04, 8.558, 16.622], [2.183, 5.497, 16.614], [-2.278, 4.207, 17.264], [-0.106, 1.114, 17.299], [-0.04, 6.09, 17.944], [-2.304, 9.168, 17.85], [2.021, 7.946, 18.506], [-0.147, 10.992, 18.499], [-2.366, 6.65, 19.072], [-0.192, 3.566, 19.069], [-0.229, 8.466, 19.691], [1.971, 5.367, 19.668], [-2.44, 4.153, 20.311], [-0.274, 1.076, 20.282], [-0.295, 6.004, 20.893], [1.895, 2.887, 20.882], [-0.348, 10.929, 21.488], [1.857, 7.833, 21.566], [-2.507, 6.56, 22.073], [-0.36, 3.468, 22.118]]}}], "notes_on_the_results": {"notes": ["the search could add or remove atoms at the chemical potentials given, as if from a reservoir, and the interface energy includes what that gained; had the two crystals been their only source, with pure elements left over, the same cells would give 1.31 J/m², or less if those elements reacted in turn"]}, "run_times": ["structure search with the learned potential PET-MAD, 3 runs (91 to 200 atoms): 678 to 1,401 s each on 16 vCPUs (AMD EPYC).", "r²SCAN relaxation in our DFT code, 2 runs (196 to 200 atoms): 328 to 358 s each on 60 vCPUs (AMD EPYC, Intel Xeon).", "r²SCAN single point in our DFT code (196 atoms): 1,837 s on 60 vCPUs (Intel Xeon).", "r²SCAN single point in our DFT code (200 atoms): 160 s on 60 vCPUs (AMD EPYC).", "r²SCAN relaxation in our DFT code (91 atoms): 125 s on 16 vCPUs (AMD EPYC).", "r²SCAN single point in our DFT code (91 atoms): 87 s on 16 vCPUs (AMD EPYC)."]}